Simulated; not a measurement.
{"formula": "TlAs2O6", "space_group": "P-31m", "property": "infrared spectrum", "method": {"name": "r²SCAN, from the harmonic vibrations at Γ and the Born charges", "program": "dft", "known_error": "In our tests of r²SCAN on 200 measured infrared and Raman lines of 41 crystals, half of the frequencies were within 1.6% and nine in ten within 7%, soft ones worst, but no intensity was compared with a measurement."}, "notes": ["By symmetry, the optical modes are 5A1g + 8Eg, seen in Raman spectra alone; 6A2u + 9Eu, seen in infrared spectra alone; and 3A1u + 3A2g, seen in neither.", "Only a few kinds of bond are examined in naming a mode's motion, so it may also stretch others.", "The lines are at their harmonic, transverse frequencies. Stability away from Γ wasn't calculated. Intensities are areas, averaged over directions and for a mole of the formula as it's written. A relative one has the largest as 100, and is null where symmetry forbids the line. Brackets give the direction of the field that is absorbed. Only the main shares of the kinetic energy are given.", "The values leave out spin–orbit coupling.", "The remaining notes are on the crystal's structure and ground state.", "The gap in r²SCAN is typically 20 to 30% too narrow, by our tests."], "caution": "Some of these results are doubtful; see the notes after them.", "values": {"infrared_active_lines": 15, "strongest_line_cm-1": 569, "its_intensity_km_per_mol": 1390, "total_intensity_km_per_mol": 6186, "highest_polar_longitudinal_frequency_cm-1": 747, "lines": [{"frequency_cm-1": 40, "symmetry": "Eu (⊥ c)", "relative_intensity": 0, "raman_active": false, "kinetic_energy": "Tl 86%"}, {"frequency_cm-1": 63, "symmetry": "Eg", "relative_intensity": null, "raman_active": true, "kinetic_energy": "As 62%, O 38%"}, {"frequency_cm-1": 64, "symmetry": "A2u (∥ c)", "relative_intensity": 6, "raman_active": false, "kinetic_energy": "Tl 76%"}, {"frequency_cm-1": 116, "symmetry": "Eu (⊥ c)", "relative_intensity": 6, "raman_active": false, "kinetic_energy": "Tl 67%, As 21%"}, {"frequency_cm-1": 122, "symmetry": "A1g", "relative_intensity": null, "raman_active": true, "kinetic_energy": "As 60%, O 40%"}, {"frequency_cm-1": 152, "symmetry": "A2u (∥ c)", "relative_intensity": 3, "raman_active": false, "kinetic_energy": "Tl 74%, O 17%"}, {"frequency_cm-1": 195, "symmetry": "A2g", "relative_intensity": null, "raman_active": false, "kinetic_energy": "As 97%"}, {"frequency_cm-1": 198, "symmetry": "A1u", "relative_intensity": null, "raman_active": false, "kinetic_energy": "As 97%"}, {"frequency_cm-1": 255, "symmetry": "Eu (⊥ c)", "relative_intensity": 4, "raman_active": false, "kinetic_energy": "O 98%"}, {"frequency_cm-1": 265, "symmetry": "Eg", "relative_intensity": null, "raman_active": true, "kinetic_energy": "O 96%"}, {"frequency_cm-1": 321, "symmetry": "A2u (∥ c)", "relative_intensity": 0, "raman_active": false, "kinetic_energy": "O 91%"}, {"frequency_cm-1": 323, "symmetry": "A1g", "relative_intensity": null, "raman_active": true, "kinetic_energy": "O 94%"}, {"frequency_cm-1": 343, "symmetry": "Eu (⊥ c)", "relative_intensity": 95, "raman_active": false, "kinetic_energy": "O 74%, As 26%"}, {"frequency_cm-1": 345, "symmetry": "Eg", "relative_intensity": null, "raman_active": true, "kinetic_energy": "O 73%, As 27%"}, {"frequency_cm-1": 373, "symmetry": "A2u (∥ c)", "relative_intensity": 0, "raman_active": false, "kinetic_energy": "O 97%"}, {"frequency_cm-1": 387, "symmetry": "A1g", "relative_intensity": null, "raman_active": true, "kinetic_energy": "O 99%"}, {"frequency_cm-1": 389, "symmetry": "Eg", "relative_intensity": null, "raman_active": true, "kinetic_energy": "As 80%, O 20%"}, {"frequency_cm-1": 395, "symmetry": "Eu (⊥ c)", "relative_intensity": 31, "raman_active": false, "kinetic_energy": "As 87%"}, {"frequency_cm-1": 457, "symmetry": "Eu (⊥ c)", "relative_intensity": 79, "raman_active": false, "kinetic_energy": "O 96%", "motion": "stretches As–O"}, {"frequency_cm-1": 472, "symmetry": "Eg", "relative_intensity": null, "raman_active": true, "kinetic_energy": "O 96%", "motion": "stretches As–O"}, {"frequency_cm-1": 559, "symmetry": "Eg", "relative_intensity": null, "raman_active": true, "kinetic_energy": "O 84%, As 16%", "motion": "stretches As–O"}, {"frequency_cm-1": 569, "symmetry": "Eu (⊥ c)", "relative_intensity": 100, "raman_active": false, "kinetic_energy": "O 86%", "motion": "stretches As–O"}, {"frequency_cm-1": 597, "symmetry": "A2g", "relative_intensity": null, "raman_active": false, "kinetic_energy": "O 98%", "motion": "stretches As–O"}, {"frequency_cm-1": 605, "symmetry": "Eg", "relative_intensity": null, "raman_active": true, "kinetic_energy": "O 95%", "motion": "stretches As–O"}, {"frequency_cm-1": 607, "symmetry": "A1u", "relative_intensity": null, "raman_active": false, "kinetic_energy": "O 98%", "motion": "stretches As–O"}, {"frequency_cm-1": 611, "symmetry": "Eu (⊥ c)", "relative_intensity": 31, "raman_active": false, "kinetic_energy": "O 97%", "motion": "stretches As–O"}, {"frequency_cm-1": 645, "symmetry": "A2u (∥ c)", "relative_intensity": 85, "raman_active": false, "kinetic_energy": "O 63%, As 37%", "motion": "stretches As–O"}, {"frequency_cm-1": 719, "symmetry": "A1g", "relative_intensity": null, "raman_active": true, "kinetic_energy": "O 97%", "motion": "stretches As–O"}, {"frequency_cm-1": 725, "symmetry": "A2u (∥ c)", "relative_intensity": 0, "raman_active": false, "kinetic_energy": "O 98%", "motion": "stretches As–O"}, {"frequency_cm-1": 736, "symmetry": "A2g", "relative_intensity": null, "raman_active": false, "kinetic_energy": "O 98%", "motion": "stretches As–O"}, {"frequency_cm-1": 737, "symmetry": "A1u", "relative_intensity": null, "raman_active": false, "kinetic_energy": "O 98%", "motion": "stretches As–O"}, {"frequency_cm-1": 738, "symmetry": "Eg", "relative_intensity": null, "raman_active": true, "kinetic_energy": "O 98%", "motion": "stretches As–O"}, {"frequency_cm-1": 742, "symmetry": "Eu (⊥ c)", "relative_intensity": 2, "raman_active": false, "kinetic_energy": "O 97%", "motion": "stretches As–O"}, {"frequency_cm-1": 745, "symmetry": "A1g", "relative_intensity": null, "raman_active": true, "kinetic_energy": "O 70%, As 30%", "motion": "stretches As–O"}]}, "structure": {"cell": {"a": 4.868, "c": 11.154}, "sites": [["Tl", "1a", 0, 0, 0], ["Tl", "1b", 0, 0, 0.5], ["As", "4h", "1/3", "2/3", 0.2201], ["O", "6k", 0.3749, 0, 0.1227], ["O", "6k", 0.3809, 0, 0.6935]], "relaxed_in": "r²SCAN", "starting_structure": "a calculated one from the Open Quantum Materials Database"}, "ground_state": {"method": "r²SCAN", "program": "dft", "energy_above_hull_meV_per_atom": 0, "magnetic_order": "none"}, "notes_on_the_results": {"notes": ["The second strongest line, at 343 cm⁻¹, is 95% as strong as the strongest, so a small error could make them change places.", "The Born charges, as means over directions and each element's atoms, are 2.88 for Tl, 4.36 for As and −1.93 for O. A line's dipole needn't follow from the mean Born charges, since their principal values run from 1.31 to 3.84 for Tl, from 3.05 to 5.01 for As and from −2.56 to −1.09 for O."]}, "run_times": {"this_property": ["r²SCAN DFPT Γ-point phonons, permittivity and Born charges with their ground state (18 atoms, 75 k-points, further k-points of its own for the field's response): 63 s on 16 vCPUs (AMD EPYC)."]}}